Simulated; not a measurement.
{"formula": "CuSnTe2", "space_group": "P2/m", "property": "orbital make-up of the electronic states", "method": {"name": "r²SCAN+rVV10, with Löwdin's projections of the states", "program": "our DFT code", "known_error": "In our tests on 61 crystals, our DFT code and VASP agreed within 0.05 eV on a centre and 1 point on a share nine times in ten, but another choice of orbitals often changes a share by 10 to 60% of itself, and typically moves a centre by 0.1 eV, or by 0.3 for an early metal's d and 0.7 for a metal's p."}, "notes": ["Our DFT code projects the states on free atoms' orbitals, made orthogonal by Löwdin's method, and our own script averages over energy, so counts and shares are approximate.", "A shell's centre is the mean energy of the middle 80% of its filled states, over all its element's atoms, and its marks are the means around their 10% and 90% points. Its count includes its share of the bonds, so a formally empty shell has one too.", "Energies are from the Fermi level, and states are counted down to −12 eV, or −17 for Sn 5s, Sn 5p, Te 5s and Te 5p. A shell may have gaps between its marks, so its centre is a mean and needn't be a level. Weight in a distant band can pull a mark far out, and the centre too.", "Densities of states are of both spins, and are converged to about 5%, except beside narrow peaks and in dips. Those at the Fermi level are averaged over about 0.1 eV, so beside a steep edge they take in its tail.", "The rest of the states lies in shells that aren't named, such as most elements' outer s, or in no orbital, as between the atoms. Most metals' empty p shells aren't projected on, so their neighbours' counts and shares take in part of that weight.", "These states are calculated without spin–orbit coupling, which would split Sn 5p and Te 5p."], "values": {"filled_shells": {"Cu 3d": {"electrons_per_atom": 9.8, "centre_eV": -2.62, "lower_mark_eV": -3.7, "upper_mark_eV": -1.4}, "Sn 5s": {"electrons_per_atom": 1.7, "centre_eV": -6.67, "lower_mark_eV": -10.3, "upper_mark_eV": -1.6}, "Sn 5p": {"electrons_per_atom": 2.1, "centre_eV": null, "lower_mark_eV": null, "upper_mark_eV": -1.3}, "Te 5s": {"electrons_per_atom": 1.8, "centre_eV": -11.46, "lower_mark_eV": -12.4, "upper_mark_eV": -7.1}, "Te 5p": {"electrons_per_atom": 4.4, "centre_eV": -2.95, "lower_mark_eV": -5.9, "upper_mark_eV": -0.8}}, "states_at_the_fermi_level_per_eV_per_atom": 0.27, "mean_states_per_eV_per_atom_in_ranges_from_the_fermi_level": {"−1.5 to 0 eV": 0.67, "−0.3 to 0 eV": 0.24, "0 to 0.3 eV": 0.35, "0 to 1.5 eV": 0.18}, "shares_at_the_fermi_level_percent": {"Te 5p": 59, "Sn 5s": 19, "Cu 3d": 10, "Sn 5p": 5, "Te 5s": 1, "the rest": 5}, "states_at_the_fermi_level_per_eV_per_atom_of_its_element": {"Cu 3d": 0.1, "Sn 5s": 0.21, "Sn 5p": 0.058, "Te 5s": 0.007, "Te 5p": 0.32}}, "structure": {"cell": {"a": 7.161, "b": 4.31, "c": 7.32, "beta": 93.94}, "sites": [["Cu", "2m", 0.4011, 0, 0.3492], ["Sn", "1a", 0, 0, 0], ["Sn", "1f", 0, 0.5, 0.5], ["Te", "2m", 0.2469, 0, 0.6717], ["Te", "2n", 0.2593, 0.5, 0.194]], "relaxed_in": "r²SCAN+rVV10", "starting_structure": "a calculated one from the Alexandria database"}, "ground_state": {"method": "r²SCAN+rVV10", "program": "our DFT code", "energy_above_hull_meV_per_atom": 73, "magnetic_order": "none"}, "notes_on_the_results": {"notes": ["Part of Sn 5p lies far down, among the s bands, which pull its lower mark down to −11.7 eV, and can pull its centre too, which comes out at −4.39 eV, so neither is given as a value.", "Within 1.5 eV of the Fermi level the density of states, per eV and atom and averaged over about 0.1 eV, is highest (1.15) at the lower end of that range. Within 1.5 eV of the Fermi level it is lowest (0.004) at +1.05 eV."]}, "run_times": {"this_property": ["Our DFT code, r²SCAN+rVV10 single point with density of states (8 atoms, 200 k-points, 1,215-point k-mesh for the density of states): 36 s on 16 vCPUs (AMD EPYC)."]}}